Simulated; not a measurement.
{"formula": "Pr3Si2O8Cl", "space_group": "C2/c", "property": "orbital make-up of the electronic states", "method": {"name": "r²SCAN, with Löwdin's projections of the states", "program": "our DFT code", "known_error": "In our tests on 61 crystals, our DFT code and VASP agreed within 0.05 eV on a centre and 1 point on a share nine times in ten, but another choice of orbitals often changes a share by 10 to 60% of itself, and typically moves a centre by 0.1 eV, or by 0.3 for an early metal's d and 0.7 for a metal's p."}, "notes": ["Our DFT code projects the states on free atoms' orbitals, made orthogonal by Löwdin's method, and our own script averages over energy, so counts and shares are approximate.", "A shell's centre is the mean energy of the middle 80% of its filled states, over all its element's atoms, and its marks are the means around their 10% and 90% points. Its count includes its share of the bonds, so a formally empty shell has one too.", "What a shell has below the lowest energy that is counted, as in the 2s bands of N, O and F, is left out, so its count can be short.", "Energies are from the valence-band top, and states are counted down to −12 eV. A shell may have gaps between its marks, so its centre is a mean and needn't be a level. Weight in a distant band can pull a mark far out, and the centre too.", "The shares of the highest filled and the lowest empty state are means over any states that are degenerate with them. Those within 0.3 eV can differ, since a flatter band nearby can outweigh that state.", "The rest of the states lies in shells that aren't named, such as most elements' outer s, or in no orbital, as between the atoms. Most metals' empty p shells aren't projected on, so their neighbours' counts and shares take in part of that weight.", "The d shell of Pr is wide enough to take in part of the neighbours' states, so its weight in the filled states can be too high.", "The remaining notes are on the crystal's structure and ground state.", "Pr is calculated as trivalent, with its 4f electrons held in the core, so their moment and levels are left out. Its PAW file is pslibrary's, regenerated with an added f projector that was set by agreement with VASP.", "Pr's filled 4f level can really lie above the anions' bands, and narrow the gap greatly.", "The gap in r²SCAN is usually too narrow, unless a real 4f level lies inside it."], "structure": {"cell": {"a": 14.268, "b": 6.477, "c": 8.834, "beta": 98.27}, "sites": [["Pr", "4e", 0, 0.071, 0.25], ["Pr", "8f", 0.1862, 0.3943, 0.672], ["Si", "8f", 0.1584, 0.0538, 0.0264], ["O", "8f", 0.0778, 0.1242, 0.5342], ["O", "8f", 0.1459, 0.2358, 0.1469], ["O", "8f", 0.1541, 0.1136, 0.8476], ["O", "8f", 0.239, 0.4416, 0.4192], ["Cl", "4e", 0, 0.5228, 0.25]], "relaxed_in": "r²SCAN", "starting_structure": "a calculated one from the Materials Project"}, "values": {"filled_shells": {"Pr 5d": {"electrons_per_atom": 1.1, "centre_eV": -2.39, "lower_mark_eV": -4.3, "upper_mark_eV": -0.7}, "Si 3p": {"electrons_per_atom": 0.8, "centre_eV": -3.53, "lower_mark_eV": -4.2, "upper_mark_eV": -2.1}, "O 2p": {"electrons_per_atom": 5.0, "centre_eV": -1.92, "lower_mark_eV": -4.3, "upper_mark_eV": -0.4}, "Cl 3p": {"electrons_per_atom": 5.4, "centre_eV": -1.53, "lower_mark_eV": -2.6, "upper_mark_eV": -0.6}}, "shares_within_0.3_eV_of_the_valence_band_top_percent": {"O 2p": 92, "Cl 3p": 3, "Pr 5d": 3, "the rest": 2}, "shares_within_0.3_eV_of_the_conduction_band_bottom_percent": {"Pr 5d": 84, "O 2p": 3, "Cl 3p": 1, "Si 3p": 1, "the rest": 11}, "shares_of_the_highest_filled_state_percent": {"O 2p": 89, "Cl 3p": 7, "Pr 5d": 2, "the rest": 2}, "shares_of_the_lowest_empty_state_percent": {"Pr 5d": 86, "O 2p": 3, "the rest": 11}}, "ground_state": {"method": "r²SCAN", "program": "our DFT code", "energy_above_hull_meV_per_atom": 0, "magnetic_order_without_4f_moments": "none"}, "run_times": {"this_property": ["Our DFT code, r²SCAN single point with density of states (28 atoms, 75 k-points, 700-point k-mesh for the density of states): 78 s on 16 vCPUs (AMD EPYC)."]}}